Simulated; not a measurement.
{"film": "amorphous In–Ga–Zn oxide (In:Ga:Zn = 2:1:3)", "defect": "one added H", "method": "Plane-wave PAW DFT in VASP 6.6.1, with the potentials In_d, Ga_d_GW, Zn, O and H, at 450 eV, in a periodic amorphous cell of about 72 metal atoms, made self-consistent at the one k-point (¼, ¼, ¼). Each run begins with a rough one in PBEsol, which in a charged cell gives a BRMIX warning, as it starts from neutral atoms. Every run is a single point at a structure that r²SCAN relaxed in our DFT code, in a cell that a learned potential had quenched. A defect's structure is a minimum from a search about one site. It needn't be the lowest there, nor its charge the stable one. The cell has one defect for about 100 O, and a uniform background cancels any charge. Its O are matched to the perfect film's by the least movement, which also names any vacant site, and a distance from the defect is from the nearest of that site and its H. r²SCAN and LAK are meta-GGAs, and HSE06 is a screened hybrid. A quadrupole coupling, as NMR sees it, is C_Q = eQV_zz/h, where V_zz is the largest principal value in size of the electric field gradient at the nucleus, with the atoms at rest and no spin. η is that tensor's asymmetry, from 0 to 1, and near 1 the sign of C_Q means little. Q is 2.85783 for ²H, −25.58 for ¹⁷O, 772 for ¹¹⁵In, 107 for ⁷¹Ga and 122 for ⁶⁷Zn, in mb (Pyykkö, Mol. Phys. 116, 1328, 2018), the last good to 8%. The cores are frozen, so their polarisation is left out. The atoms described are any H, any hydroxyl's O, the nearest metal to any H on metal and, where electrons are trapped, the nearby metal or pair of metals whose spheres gain most s electrons in r²SCAN. Beside an H, those must also match the metals that hold the electrons in our DFT code. If that leaves no O or no metal, the most changed one is added, which is that within 4 Å whose 1s level the defect moves most, up or down. In, Ga and Zn count as bonded to O within 2.65, 2.35 and 2.5 Å, and to H within 2.45, 2.2 and 2.25, and H to O within 1.3.", "film's_making": "The film is modelled by 7 cubic, periodic and stoichiometric cells of 162 atoms, with no surface and no hydrogen of their own. A learned potential cooled each from a melt, at 10 K/ps from 1,900 to 700 K, at no pressure. 3 more of this film's cells were dropped for beginning to crystallise. r²SCAN relaxed the cells to zero pressure, though a cube keeps a shear stress of about 1 GPa, and aged them: it put a vacancy (neutral, and +2) or a proton at each O, or a hydride beside each metal atom, relaxed, undid that and relaxed again, and kept any form that was over 0.04 eV lower with no O–O or metal–metal bond. A wider search can still find lower ones. A sputtered or ALD film isn't made so, and its structure may differ.", "known_errors": "Against PySCF's r²SCAN with all electrons in 11 small molecules, the gradients at In, Ga and Zn were on average 10 to 12% too small with the usual potentials, and 2 to 4% with semicore ones, which free the next s and p shells. With either they were about 4% too small at O, and 3% too large at H. In four cells of amorphous InGaZnO₄, semicore potentials raised In's by 10%, Ga's by 9% and Zn's by 4%. No value here is corrected for that. In five defects' cells with the usual potentials, a cutoff of 600 eV or four k-points moved an element's in r²SCAN by under 1% on average. No larger cell was tried, and no second code has repeated a film.", "lab_check": "Against seven measured couplings of Zn, Ga and O in crystalline oxides and hydroxides, r²SCAN's median miss was 20%, which misses our bar of 15%, LAK's 20% and HSE06's 18%. r²SCAN's were 20 to 26% too small at three Ga, 43% at the one Zn, and up to 17% too large at three O. With semicore potentials, which we tried afterwards, its median miss was 18%. We found none at In or H, or in a film.", "series": "Quadrupole couplings: added H atoms in amorphous In–Ga–Zn oxide (In:Ga:Zn = 2:1:3)", "cell": {"name": "cell 6, site 136", "atoms_with_no_defect": "In24 Ga12 Zn36 O90", "side_Å": 12.56, "film's_density_g/cm³": 6.06}, "charge": "−1", "hydrogen_is": "a hydroxyl", "atoms_within_4_Å_of_the_defect_or_described_below,_by_their_numbers_in_this_cell,_xyz_in_Å": "H 162: 0.00 0.00 0.00; O 90: -0.37 -0.46 -0.77; Zn 45: -1.84 0.74 -1.16; O 144: 1.82 -0.30 1.48; Zn 48: 1.20 -1.02 -1.82; O 156: -0.87 2.34 -0.61; Ga 30: 1.06 -2.05 1.39; O 122: -2.61 0.22 0.72; O 136: 2.07 0.84 -1.65; O 96: 0.90 -2.63 -0.33; Zn 64: 0.80 2.34 -1.53; Ga 33: 1.45 1.33 2.26; O 99: -0.32 1.72 2.54; O 155: 2.18 2.34 0.85; O 77: -0.51 -2.51 2.15; Zn 51: -0.61 3.10 1.15; In 9: -2.29 -1.43 2.02; In 1: -1.11 -3.20 -1.12; In 14: 3.48 0.85 -0.09; O 126: -2.82 -2.48 -0.08; O 74: -1.72 0.44 -3.31; Zn 49: -2.90 1.79 1.74; In 2: -1.26 -1.65 -3.68", "about_this_form": ["In r²SCAN this form's highest filled level lies over the conduction edge or within 0.3 eV of it, so in a larger cell the band may take its electrons.", "Its H is bonded as at charge +1, and metals nearby trap the two further electrons. Except in Ga-rich films with no In, such forms nearly always lie over their site's form at +1 in HSE06, even with the Fermi level at the conduction edge."], "nuclei": [{"nucleus": "²H of atom 162", "is": "a hydroxyl's H", "neighbours_(and_how_many_O_each_metal_has)": "nearest O at 0.966 and 2.37 Å; its O has Zn at 1.94 Å (5 O), Zn at 1.97 Å (5 O)", "C_Q_MHz": {"r²SCAN": 0.305, "LAK": 0.305, "HSE06": 0.307}, "η": {"r²SCAN": 0.04, "LAK": 0.04, "HSE06": 0.04}}, {"nucleus": "¹⁷O of atom 90", "is": "a hydroxyl's O", "neighbours_(and_how_many_O_each_metal_has)": "Zn at 1.94 Å (5 O), Zn at 1.97 Å (5 O); H at 0.966 Å", "from_the_defect_Å": 0.97, "in_the_perfect_film": "Zn at 1.98 Å (4 O), Zn at 2.06 Å (5 O), In at 2.12 Å (6 O), In at 2.13 Å (5 O)", "moved_from_there_Å": 1.54, "in_the_perfect_film_in_r²SCAN": {"C_Q_MHz": -2.94, "η": 0.26}, "C_Q_MHz": {"r²SCAN": -7.54, "LAK": -7.89, "HSE06": -7.58}, "η": {"r²SCAN": 0.61, "LAK": 0.54, "HSE06": 0.63}}, {"nucleus": "¹¹⁵In of atom 2", "is": "a metal with a share of the trapped electrons", "neighbours": "O at 2.17, 2.24, 2.27, 2.28 and 2.42 Å; nearest metal Zn at 2.87 Å", "from_the_defect_Å": 4.22, "in_the_perfect_film": "O at 2.12, 2.13, 2.14, 2.16, 2.16 and 2.38 Å; nearest metal Zn at 3.00 Å", "moved_from_there_Å": 0.34, "s_electrons_gained_in_r²SCAN": 0.11, "in_the_perfect_film_in_r²SCAN": {"C_Q_MHz": 177, "η": 0.49}, "C_Q_MHz": {"r²SCAN": 188, "LAK": 199, "HSE06": 203}, "η": {"r²SCAN": 0.75, "LAK": 0.81, "HSE06": 0.78}}, {"nucleus": "¹¹⁵In of atom 1", "is": "a metal with a share of the trapped electrons", "neighbours": "O at 2.13, 2.19, 2.23 and 2.29 Å; nearest metal In at 3.00 Å", "from_the_defect_Å": 3.57, "in_the_perfect_film": "O at 2.09, 2.09, 2.13, 2.20 and 2.22 Å; nearest metal Zn at 3.21 Å", "moved_from_there_Å": 0.26, "s_electrons_gained_in_r²SCAN": 0.09, "in_the_perfect_film_in_r²SCAN": {"C_Q_MHz": 224, "η": 0.91}, "C_Q_MHz": {"r²SCAN": -165, "LAK": -183, "HSE06": -183}, "η": {"r²SCAN": 0.93, "LAK": 0.82, "HSE06": 0.86}}], "other_atoms_within_4_Å": {"columns": "the atom (and its neighbours), its distance from the defect in Å, C_Q in MHz in the perfect film in r²SCAN, the same here in r²SCAN, LAK and HSE06, and η here in r²SCAN", "rows": ["Zn 45 (5 O, was 4 O) 2.30 33.4 -13.0 -13.1 -13.2 0.40", "O 144 (In2Ga2) 2.36 -3.51 -3.67 -3.46 -3.79 0.85", "Zn 48 (5 O) 2.41 11.4 24.2 24.5 24.0 0.82", "O 156 (Zn4) 2.57 2.56 3.10 2.97 3.18 0.23", "Ga 30 (4 O) 2.69 17.1 18.3 18.4 18.9 0.46", "O 122 (InZn3) 2.72 3.86 4.94 4.69 5.11 0.30", "O 136 (InZn3) 2.78 2.28 2.52 2.36 2.64 0.67", "O 96 (InGaZn2) 2.80 -2.44 -3.28 -3.11 -3.38 0.92", "Zn 64 (4 O) 2.91 15.0 -16.2 -16.4 -16.7 0.98", "Ga 33 (4 O) 3.00 14.5 13.4 13.5 13.8 0.23", "O 99 (Ga2Zn) 3.08 5.30 5.40 5.05 5.63 0.46", "O 155 (InGa2) 3.31 4.81 4.85 4.59 5.06 0.29", "O 77 (InGa2) 3.34 5.00 5.32 5.00 5.51 0.06", "Zn 51 (4 O) 3.36 11.7 13.6 13.8 13.9 0.60", "In 9 (6 O) 3.37 -214 -210 -209 -218 0.42", "In 14 (6 O) 3.59 162 152 151 161 0.40", "O 126 (In3Zn) 3.76 2.30 2.43 2.21 2.53 0.79", "O 74 (In3Zn) 3.76 -2.68 2.36 2.20 2.47 0.78", "Zn 49 (4 O) 3.83 26.6 -23.1 -23.5 -24.1 0.96"]}, "run_times": ["r²SCAN ground state, with core levels and field gradients, in VASP, 2 runs (162 to 163 atoms): 558 to 612 s each on 16 vCPUs (Intel Xeon).", "LAK ground state, with core levels and field gradients, in VASP (163 atoms): 650 s on 16 vCPUs (Intel Xeon).", "HSE06 ground state, with core levels and field gradients, in VASP (163 atoms): 2,955 s on 16 vCPUs (Intel Xeon)."]}